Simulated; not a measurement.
{"step": "cyclo[C(CH2CH3)(SiI)CHCHCHCH]* → (EtCp)* + SiI*", "abbreviations": {"EtCp": "ethylcyclopentadienyl, C7H9"}, "face": "IrSi(011)", "about": "Part of a network of reactions for the thermal atomic layer deposition of IrSi on itself. The slab was cut from the crystal at rev-vdW-DF2's lattice (a = 5.556, b = 3.295, c = 6.265 Å), and is 7.4 Å thick, with its lowest 50% of atoms held and Si outermost. In rev-vdW-DF2 it had the lowest surface energy, by only 1 to 3%, of 38 endings of 9 low-index faces that aren't polar, each in its smallest cell, at chemical potentials midway between those of the film's equilibria with its two neighbouring solids. In rev-vdW-DF2's tests of this slab with Cl, CO and an adatom, a finer k-mesh than the energies' moved an energy of adsorption by up to 0.03 eV (1.6%), and more held layers by 0.07 eV (4.1%), where the percentages are of those energies' mean size.", "method": "Plane-wave PAW DFT in our DFT code. rev-vdW-DF2 made the structures and vibrations, from starts that learned potentials proposed, and r²SCAN+rVV10, optB88-vdW and RPBE are single points on those structures. optB88-vdW is close kin to rev-vdW-DF2, so their agreement shows little, and RPBE has no dispersion, so it binds large fragments too weakly. A star marks what is adsorbed. Each fragment is alone in its cell on a clean face, where a film that grows is crowded and rough. Energies are electronic, with no zero-point energy unless they say so. The slab is Ir48Si48, with its lowest 48 atoms held, in a cell of 1.57 nm² by 27.5 Å, with a dipole correction. Its k-mesh is 2×2 shifted for structures and 2×2 shifted for energies, which are extrapolated from a Gaussian smearing of 0.2 eV. Each energy had a search for lower electronic states. rev-vdW-DF2's also tested for a magnet, and the other methods have spin only where it found one. Wavenumbers are with the slab held still, so by the reduced mass the stretch of a bond to one of its atoms is too low, by up to about half where that atom is much the lighter. Reactants and products are each at their lowest found, and apart, from runs that aren't among those timed here. Atoms count as bonded within 1.22 times the sum of their covalent radii plus 0.1 Å, and hollows of different stacking aren't told apart.", "search": "The learned potential PET-MAD began 18 scans and 40 guesses with the bonds half made, and refined the lowest, which it also tried at 24 other places. Another learned potential climbed from 32 copies of the lowest tops. DFT tried 3 of the lowest paths, and a lower one may exist. Moves between sites and conformers are taken to be faster than the step. One calculator jumped between all these structures, which is the likely cause of any warning on its trajectory's energy.", "known_errors": ["Against 15 barriers of small molecules on Ru, Rh, Ir and NiAl, derived from measurements (three are those of functionals that match molecular beams, one of them RPBE), the mean absolute error was 0.41 eV (46% of the mean size) in rev-vdW-DF2, 0.50 (55%) in r²SCAN+rVV10, 0.35 (39%) in optB88-vdW and 0.16 (18%) in RPBE. On average rev-vdW-DF2 put the 7 from the gas 0.56 eV (77%) too low, the 5 splittings on the surface 0.29 eV (31%) too low and the 3 recombinations 0.28 eV (22%) too high. In rev-vdW-DF2, 29 differences between them of over 0.2 eV (0.87 on average) were 58% off, and 86% had the right sign. So rev-vdW-DF2 missed our pass mark (0.2 eV and 25%, with differences under 50% off and 85% right in sign). RPBE met it. Trends between faces are barely tested. No measured case had a halogen, a precursor or a large ligand, or was on Mo or a silicide.", "A random 162 steps were searched again on PET-MAD alone, about three times as hard and from another seed. In rev-vdW-DF2 its top was over 0.1 eV lower (about 14% of a typical barrier) in 24, and that much higher in 11. Only 10 of the lower ones were converged saddles that lead to the products, and those were at most 0.5 eV lower.", "As a test of the program alone, VASP made r²SCAN+rVV10 single points on the same structures for 1099 steps of smaller fragments without spin. Its barriers differed from our DFT code's by a mean 0.004 eV (0.6% of their mean size), and by at most 0.03."], "outcome": "The top is a saddle that was converged on DFT's forces, with a negative curvature along its mode. DFT relaxations from its two sides gave the structures before and after it. Those could stop at 0.05 eV/Å, so either may be a shelf and no true minimum.", "top_above_the_reactants_eV": {"rev-vdW-DF2": 0.97, "r²SCAN+rVV10": 0.94, "optB88-vdW": 1.07, "RPBE": 0.9, "range": "0.17 eV, 18% of their mean size (0.13 eV without RPBE)"}, "reaction_energy_eV": {"rev-vdW-DF2": 0.22, "r²SCAN+rVV10": 0.2, "optB88-vdW": 0.14, "RPBE": -0.14, "range": "0.36 eV, 206% of their mean size (0.08 eV without RPBE)", "signs": "differ, but only by RPBE's"}, "rates": {"about": "By transition-state theory, at kT/h over the highest in free energy of the top and the two sides, with no tunnelling, diffusion or count of equivalent paths. Where two fragments meet, a constant is per site, and is to be multiplied by both coverages. The adsorbate's atoms vibrate harmonically on a rigid slab, with imaginary modes and those under 50 cm⁻¹ raised to that, which understates the entropy of what is loosely bound.", "°C": [200, 300, 400], "forward": {"rev-vdW-DF2_zero_point_change_to_the_top_eV": -0.05, "rev-vdW-DF2_prefactor_over_the_top_at_300_°C_per_s": "7.7e+12", "log10_rate_constant_per_s": {"rev-vdW-DF2": [3.0, 4.8, 6.0], "r²SCAN+rVV10": [3.4, 5.1, 6.3], "optB88-vdW": [2.0, 3.9, 5.3], "RPBE": [3.8, 5.4, 6.6], "range": [1.8, 1.5, 1.3], "range_without_RPBE": [1.4, 1.2, 1.0]}}, "backward": {"rev-vdW-DF2_zero_point_change_to_the_top_eV": -0.02, "rev-vdW-DF2_prefactor_over_the_top_at_300_°C_per_s": "8.7e+11", "log10_rate_constant_per_s": {"rev-vdW-DF2": [4.1, 5.5, 6.5], "r²SCAN+rVV10": [4.4, 5.7, 6.6], "optB88-vdW": [2.3, 4.0, 5.2], "RPBE": [1.2, 3.1, 4.4], "range": [3.2, 2.6, 2.2], "range_without_RPBE": [2.1, 1.7, 1.4]}}}, "in_rev-vdW-DF2": {"apart": {"cyclo[C(CH2CH3)(SiI)CHCHCHCH]*": "Si to 2 Ir; I to 1 Ir; C to 1 Si (×2); C to 1 Ir", "(EtCp)*": "C to 1 Si (×2); C to 1 Ir", "SiI*": "Si to 2 Ir; I to 1 Si"}, "along_the_path": {"before": {"eV_against_the_top_on_the_structures_mesh": -0.65, "parting_C8–Si9_Å": 2.03, "bonded": "Si to 2 Ir; I to 1 Si; C to 1 Ir (×2); C to 1 Si (×2)"}, "top": {"eV_against_the_top_on_the_structures_mesh": 0.0, "parting_C8–Si9_Å": 2.95, "bonded": "Si to 2 Ir; I to 1 Si; C to 1 Ir (×2); C to 1 Si (×2)"}, "after": {"eV_against_the_top_on_the_structures_mesh": -0.75, "parting_C8–Si9_Å": 3.98, "bonded": "Si to 2 Ir; I to 1 Si; C to 1 Si (×2); C to 1 Ir"}}, "at_the_top": {"bonds_to_the_slab_Å": {"Si9–Ir(s)": [2.34, 2.4], "I10–Si(s)": [2.57], "C11–Ir(s)": [2.39], "C13–Si(s)": [1.86], "C15–Ir(s)": [2.23], "C17–Si(s)": [1.94]}, "own_bonds_Å": {"C1–C5": 1.52, "C5–C8": 1.5, "C8–C11": 1.43, "C11–C13": 1.53, "C13–C15": 1.55, "C8–C17": 1.48, "C15–C17": 1.56}, "bader_charge_e": -0.79, "bader_charges_e": {"C1": 0.03, "C5": 0.05, "C8": -0.06, "Si9": 0.85, "I10": -0.44, "C11": -0.1, "C13": -0.62, "C15": -0.1, "C17": -0.57}, "work_function_eV": {"clean": 4.95, "with_it": 4.39}, "d_band_centre_of_the_bonded_atoms_when_clean_eV": -2.11, "largest_move_of_a_slab_atom_Å": 0.22, "wavenumbers_cm-1": "53i 27 56 78 92 113 126 164 180 210 218 249 266 353 370 442 460 594 621 668 715 743 831 849 867 901 920 946 958 971 1015 1034 1042 1094 1145 1166 1197 1223 1239 1318 1339 1362 1405 1442 1445 2842 2915 2935 2950 2999 3020 3024 3033 3072", "structure_Å": "C1 0.00 0.00 4.04; H2 0.72 0.83 4.10; H3 -0.02 -0.51 5.01; H4 0.38 -0.72 3.29; C5 -1.40 0.49 3.67; H6 -1.73 1.23 4.44; H7 -2.14 -0.32 3.74; C8 -1.54 1.24 2.38; Si9 -1.27 -1.43 1.16; I10 -3.95 -2.40 2.67; C11 -0.48 1.96 1.73; H12 0.56 1.76 2.00; C13 -0.96 3.42 1.71; H14 -0.72 3.98 2.63; C15 -2.48 3.26 1.44; H16 -3.11 4.05 1.86; C17 -2.82 1.83 1.95; H18 -3.69 1.72 2.62; Ir(s) -2.36 -1.00 -0.86; Ir(s) -0.29 -2.88 -0.48; Si(s) -4.27 -2.17 0.13; Ir(s) -0.67 1.45 -0.60; Si(s) -0.41 3.96 0.02; Ir(s) -2.69 3.45 -0.77; Si(s) -3.03 1.20 0.13"}}, "run_times": ["a search for a fragment's poses with the learned potential PET-MAD (114 atoms): 723 s on 16 vCPUs (AMD EPYC).", "a search for a step's saddles with the learned potential PET-MAD (114 atoms): 3,362 s on 16 vCPUs (Intel Xeon).", "rev-vdW-DF2 search for a saddle and its ends in our DFT code, with the learned potential PET-MAD choosing the steps, 2 runs (114 atoms): 1,061 to 2,204 s each on 16 vCPUs (Intel Xeon).", "rev-vdW-DF2 relaxation of a slab in our DFT code (96 atoms): 55 s on 16 vCPUs (AMD EPYC).", "rev-vdW-DF2 single point on a slab in our DFT code, with a search for lower electronic states, 3 runs (96 to 114 atoms): 26 to 480 s each on 16 vCPUs (AMD EPYC).", "r²SCAN+rVV10 single point on a slab in our DFT code, with a search for lower electronic states, 2 runs (96 to 114 atoms): 161 to 382 s each on 16 vCPUs (AMD EPYC, Intel Xeon).", "optB88-vdW single point on a slab in our DFT code, with a search for lower electronic states, 2 runs (96 to 114 atoms): 31 to 56 s each on 16 vCPUs (AMD EPYC).", "RPBE single point on a slab in our DFT code, with a search for lower electronic states, 2 runs (96 to 114 atoms): 26 to 59 s each on 16 vCPUs (AMD EPYC).", "searches for saddles and their ends with a learned potential, and not DFT (114 atoms): 33 s on one shared H100.", "rev-vdW-DF2 force constants of an adsorbate by finite differences in our DFT code, 3 runs (114 atoms): 843 to 978 s each on 16 vCPUs (AMD EPYC)."]}